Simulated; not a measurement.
{"formula": "Al7BN8", "space_group": "Cm", "property": "a dopant's or impurity's charge states, levels and formation energy", "of": {"defect": "Pt on B's site"}, "series": ["Guests on B's site in Al7BN8 (Cm)", "Pt on B's site in different crystals"], "results": {"r²SCAN": {"method": {"name": "r²SCAN supercell at one k-point, searched from several starting structures in PBEsol, corrected for its size, and set against HSE06's band edges, with the energies of the states that are stable or nearly so from a larger supercell of 240 atoms", "program": "VASP 6.6.1 for the supercells and the alignment of the band edges, and our DFT code for the host's permittivities, gap in HSE06 and competing phases, with our own scripts for the search, the relaxations and the size correction", "known_error": "As it's run here, against 33 measured levels of 4d and 5d metals on a site (21 in Si or Ge), this method was 0.18 eV off on average, or 14% of the gap (35% at worst), and mostly too high, where guessing mid-gap is 26% off. Any that it didn't find in the gap (5) count as at its edge. That passed our mark. The tests of the method as it's run here weren't blind: the calculation, and our rules for which values count, were refined after results on those cases had been seen, though nothing was fitted to them. Formation energies were checked only for 8 interstitial 3d metals in Si, and were 0.43 eV (16%) from measured ones on average, and mostly too low.", "formation_energies": "They are VASP's, all lowered by 0.08 eV, which is our DFT code's difference from it on single points at a charge of −1, each with its own elements. That is because VASP's PAW files here are lighter."}, "values": {"host_band_gap_in_HSE06_eV": 5.08, "stable_charges": [3, 2, 1, 0, -1, -2, -3], "transition_levels": [{"charges": "+3/+2", "above_valence_band_eV": 0.04, "below_conduction_band_eV": 5.04}, {"charges": "+2/+1", "above_valence_band_eV": 0.6, "below_conduction_band_eV": 4.48}, {"charges": "+1/0", "above_valence_band_eV": 1.6, "below_conduction_band_eV": 3.49}, {"charges": "0/-1", "above_valence_band_eV": 2.47, "below_conduction_band_eV": 2.61}, {"charges": "-1/-2", "above_valence_band_eV": 3.21, "below_conduction_band_eV": 1.87}, {"charges": "-2/-3", "above_valence_band_eV": 4.0, "below_conduction_band_eV": 1.09}], "formation_energy_with_fermi_level_at_valence_band_top_eV": {"+3": 0.79, "+2": 0.84, "+1": 1.44, "0": 3.04, "-1": 5.51, "-2": 8.72, "-3": 12.72}, "formation_energy_with_fermi_level_in_mid_gap_eV": 2.97, "growth_for_these_energies": {"favours_the_defect": "most", "chemical_potentials_from_elements_at_0_K_eV": {"Pt": -0.25, "B": -1.72}, "in_equilibrium_with": ["the phases into which the crystal would decompose, in its place", "N₂ gas at 1000 K and 1 bar", "solid Pt₂Al from the Materials Project", "solid BN from the Materials Project", "solid AlN from the Materials Project"]}, "unpaired_electrons": {"+3": 0, "+2": 1, "+1": 2, "0": null, "-1": null, "-2": 1, "-3": 0}, "capture_of_a_carrier": {"charge_before": 0, "captures": "electron", "zero_phonon_line_eV": 2.61, "relaxation_energy_eV": 0.65, "mean_phonon_energy_meV": 77, "huang_rhys_factor": 8.4, "classical_barrier_to_nonradiative_capture_eV": 1.48, "emission_peak_if_radiative_eV": 1.96, "emission_width_at_300_K_eV": 0.55}}, "bader_charges": {"method": "Bader's partition of r²SCAN's density in our DFT code, on VASP's structures and spins, in units of e. They are usually much smaller than formal charges.", "by_the_cell's_charge": {"+3": {"guest": 1.2, "atom_that_it_replaces": 2.16, "nearest_neighbours": [{"element": "N", "count": 4, "mean_charge": -1.74, "in_the_perfect_crystal": -2.41}]}, "+2": {"guest": 1.05, "atom_that_it_replaces": 2.16, "nearest_neighbours": [{"element": "N", "count": 4, "mean_charge": -1.86, "in_the_perfect_crystal": -2.41}]}, "+1": {"guest": 0.88, "atom_that_it_replaces": 2.16, "nearest_neighbours": [{"element": "N", "count": 4, "mean_charge": -1.97, "in_the_perfect_crystal": -2.41}]}, "0": {"guest": 0.64, "atom_that_it_replaces": 2.16, "nearest_neighbours": [{"element": "N", "count": 5, "mean_charge": -2.15, "in_the_perfect_crystal": -2.43}]}, "−1": {"guest": 0.33, "atom_that_it_replaces": 2.16, "nearest_neighbours": [{"element": "N", "count": 4, "mean_charge": -2.19, "in_the_perfect_crystal": -2.41}]}, "−2": {"guest": -0.06, "atom_that_it_replaces": 2.16, "nearest_neighbours": [{"element": "N", "count": 4, "mean_charge": -2.26, "in_the_perfect_crystal": -2.41}]}, "−3": {"guest": -0.61, "atom_that_it_replaces": 2.16, "nearest_neighbours": [{"element": "Al", "count": 3, "mean_charge": 2.5, "in_the_perfect_crystal": 2.5}, {"element": "N", "count": 3, "mean_charge": -2.28, "in_the_perfect_crystal": -2.41}]}}}, "second_code": {"method": "Our DFT code repeated the stable states in r²SCAN as single points on VASP's structures and spins, with its own PAW files and its own energies of the elements. It then searched each for a lower electronic state, with the spin free and the atoms held. The structures, the band edges, any change in a larger supercell and any hydrogen-like estimate are taken from the first calculation, so those aren't checked.", "levels_above_valence_band": {"(+3/+2)": {"VASP_eV": 0.04, "dft_eV": 0.08, "difference_as_percent_of_the_gap": 0.7}, "(+2/+1)": {"VASP_eV": 0.6, "dft_eV": 0.62, "difference_as_percent_of_the_gap": 0.4}, "(+1/0)": {"VASP_eV": 1.6, "dft_eV": 1.59, "difference_as_percent_of_the_gap": -0.1}, "(0/−1)": {"VASP_eV": 2.47, "dft_eV": 2.44, "difference_as_percent_of_the_gap": -0.6}, "(−1/−2)": {"VASP_eV": 3.21, "dft_eV": 3.21, "difference_as_percent_of_the_gap": 0.0}, "(−2/−3)": {"VASP_eV": 4.0, "dft_eV": 3.98, "difference_as_percent_of_the_gap": -0.4}}, "formation_energy_from_the_elements_in_mid_gap": {"VASP_eV": 4.52, "dft_eV": 4.44, "difference_as_percent": -1.7}, "search_by_charge": {"+3": "It found no state more than 0.05 eV lower.", "+2": "It found no state more than 0.05 eV lower.", "+1": "It found no state more than 0.05 eV lower.", "0": "It found no state more than 0.05 eV lower.", "−1": "It found no state more than 0.05 eV lower.", "−2": "It found no state more than 0.05 eV lower.", "−3": "It found no state more than 0.05 eV lower."}}, "g0w0": {"method": "Our DFT code ran G₀W₀ from r²SCAN, without spin–orbit coupling, on the host's own cell, with a k-mesh of 3×3×3, and on the defect's closed shells, with the supercell's 96 sites and one k-point. A closed shell's quasiparticle gives the level with the atoms held, and our own code corrects that for the cell's size, taking its charge as a point. VASP's energy of the relaxation that follows is added where an electron leaves, and subtracted where one arrives. A level that takes several electrons at once is the mean of its steps. These levels weren't converged in the cell's size or checked against measurements, and a d or f level can depend strongly on the functional from which G₀W₀ starts.", "host's_gap_eV": 5.84, "levels": {"(+3/+2)": {"r²SCAN's_level_as_percent_of_HSE06's_gap": 1, "G₀W₀'s_level_above_its_valence_band_eV": 0.0, "as_percent_of_its_gap": 0, "steps": [{"from_charge": 3, "to_charge": 2, "G₀W₀'s_level_with_the_atoms_held_eV": 0.35, "r²SCAN's_relaxation_energy_eV": 0.54, "change_in_a_larger_supercell_eV": 0.18}]}, "(0/−1)": {"r²SCAN's_level_as_percent_of_HSE06's_gap": 49, "G₀W₀'s_level_above_its_valence_band_eV": 2.62, "as_percent_of_its_gap": 45, "steps": [{"from_charge": -1, "to_charge": 0, "G₀W₀'s_level_with_the_atoms_held_eV": 2.0, "r²SCAN's_relaxation_energy_eV": 0.66, "change_in_a_larger_supercell_eV": -0.03}]}, "(−1/−2)": {"r²SCAN's_level_as_percent_of_HSE06's_gap": 63, "G₀W₀'s_level_above_its_valence_band_eV": 3.41, "as_percent_of_its_gap": 58, "steps": [{"from_charge": -1, "to_charge": -2, "G₀W₀'s_level_with_the_atoms_held_eV": 4.45, "r²SCAN's_relaxation_energy_eV": 0.95, "change_in_a_larger_supercell_eV": -0.09}]}, "(−2/−3)": {"r²SCAN's_level_as_percent_of_HSE06's_gap": 79, "G₀W₀'s_level_above_its_valence_band_eV": 4.23, "as_percent_of_its_gap": 72, "steps": [{"from_charge": -3, "to_charge": -2, "G₀W₀'s_level_with_the_atoms_held_eV": 3.42, "r²SCAN's_relaxation_energy_eV": 0.96, "change_in_a_larger_supercell_eV": -0.16}]}}}}, "HSE06": {"method": {"name": "HSE06 supercell at one k-point, with the atoms relaxed from where r²SCAN left them after a search in PBEsol, and corrected for its size, with r²SCAN's changes of energy in a larger supercell of 240 atoms", "program": "Our DFT code, after the semilocal runs in VASP 6.6.1, with our own scripts for the search, the relaxations and the size correction", "known_error": "As it's run here, against 33 measured levels of 4d and 5d metals on a site (21 in Si or Ge), this method was 0.12 eV off on average, or 10% of the gap (32% at worst), and mostly too high, where guessing mid-gap is 26% off. Any that it didn't find in the gap (6) count as at its edge. That passed our mark. The tests of the method as it's run here weren't blind: the calculation, and our rules for which values count, were refined after results on those cases had been seen, though nothing was fitted to them."}, "values": {"host_band_gap_eV": 5.04, "stable_charges": [2, 1, 0, -1, -2, -3], "transition_levels": [{"charges": "+2/+1", "above_valence_band_eV": 0.33, "below_conduction_band_eV": 4.72}, {"charges": "+1/0", "above_valence_band_eV": 1.33, "below_conduction_band_eV": 3.71}, {"charges": "0/-1", "above_valence_band_eV": 2.22, "below_conduction_band_eV": 2.83}, {"charges": "-1/-2", "above_valence_band_eV": 3.09, "below_conduction_band_eV": 1.95}, {"charges": "-2/-3", "above_valence_band_eV": 3.92, "below_conduction_band_eV": 1.13}], "capture_of_a_carrier": {"charge_before": 0, "captures": "electron", "zero_phonon_line_eV": 2.83, "relaxation_energy_eV": 0.69, "mean_phonon_energy_meV": 79, "huang_rhys_factor": 8.6, "classical_barrier_to_nonradiative_capture_eV": 1.67, "emission_peak_if_radiative_eV": 2.14, "emission_width_at_300_K_eV": 0.58}}}, "DD-RSH-CAM": {"method": {"name": "DD-RSH-CAM supercell at one k-point, with the atoms relaxed from where r²SCAN left them after a search in PBEsol, and corrected for its size, with r²SCAN's changes of energy in a larger supercell of 240 atoms", "program": "Our DFT code, after the semilocal runs in VASP 6.6.1, with our own scripts for the search, the relaxations and the size correction", "known_error": "As it's run here, against 31 measured levels of 4d and 5d metals on a site (21 in Si or Ge), this method was 0.17 eV off on average, or 13% of the gap (32% at worst), and mostly too high, where guessing mid-gap is 25% off. Any that it didn't find in the gap (6) count as at its edge. That passed our mark. It gave no value for 2 more. The tests of the method as it's run here weren't blind: the calculation, and our rules for which values count, were refined after results on those cases had been seen, though nothing was fitted to them."}, "values": {"host_band_gap_eV": 5.89, "stable_charges": [3, 2, 1, 0, -1, -2, -3], "transition_levels": [{"charges": "+3/+2", "above_valence_band_eV": 0.1, "below_conduction_band_eV": 5.8}, {"charges": "+2/+1", "above_valence_band_eV": 0.72, "below_conduction_band_eV": 5.18}, {"charges": "+1/0", "above_valence_band_eV": 1.81, "below_conduction_band_eV": 4.09}, {"charges": "0/-1", "above_valence_band_eV": 2.73, "below_conduction_band_eV": 3.17}, {"charges": "-1/-2", "above_valence_band_eV": 3.53, "below_conduction_band_eV": 2.36}, {"charges": "-2/-3", "above_valence_band_eV": 4.55, "below_conduction_band_eV": 1.34}], "capture_of_a_carrier": {"charge_before": 0, "captures": "electron", "zero_phonon_line_eV": 3.17, "relaxation_energy_eV": 0.72, "mean_phonon_energy_meV": 80, "huang_rhys_factor": 9.0, "classical_barrier_to_nonradiative_capture_eV": 2.1, "emission_peak_if_radiative_eV": 2.45, "emission_width_at_300_K_eV": 0.59}}}}, "agreement": "The functionals r²SCAN, HSE06 and DD-RSH-CAM agree that this defect can turn positive (a donor level) or negative (an acceptor level), but not on its charges: in r²SCAN and DD-RSH-CAM it is stable at a charge of +3, +2, +1, 0, −1, −2 and −3; in HSE06 at +2, +1, 0, −1, −2 and −3. A level counts here however deep it is, and needn't dope the crystal. Of the levels that can be compared, (+2/+1) differs most: r²SCAN, HSE06 and DD-RSH-CAM put it 12%, 7% and 12% of the way up their gaps, and differ by 5% of the gap. These results aren't independent: the hybrids start from r²SCAN's structures and spins, or from each other's, and try no other charge, and r²SCAN takes HSE06's band edges.", "formation_energy_from_the_elements_in_mid_gap": {"about": "The guest comes from its element at 0 K, and any atom that it replaces returns to its own, so no compound limits their chemical potentials. The Fermi level is in the middle of HSE06's gap, and each method has its own lowest charge there. The elements have r²SCAN's structures and magnetic orders in each method, but for weak moments and moves worth under 0.05 eV, and any change that r²SCAN found in a larger supercell is added in each. Unless it's noted otherwise, the r²SCAN and rev-vdW-DF2 values are VASP's, shifted by our DFT code's difference from it on single points in r²SCAN. The HSE06 value comes from the same code and supercells as its levels, with no dispersion forces. The rev-vdW-DF2 value comes from single points in VASP on r²SCAN's structures and spins, at each charge within 0.5 eV of the lowest in r²SCAN. HSE06's and rev-vdW-DF2's formation energies haven't been checked against measurements. HSE06's value rests on elemental Pt, and a hybrid is poorly suited to a metal with partly filled d bands.", "r²SCAN": {"program": "VASP, shifted towards our DFT code", "charge": -1, "energy_eV": 4.44}, "HSE06": {"program": "our DFT code", "charge": -1, "energy_eV": 4.09, "by_charge_with_fermi_level_at_valence_band_top_eV": {"+2": 2.74, "+1": 3.07, "0": 4.4, "−1": 6.62, "−2": 9.71, "−3": 13.63}}, "rev-vdW-DF2": {"program": "VASP, shifted towards our DFT code", "charge": -1, "energy_eV": 4.5}, "agreement": {"on_the_sign": "they agree", "spread_eV": 0.41, "spread_as_percent_of_the_mean_size": 9}}, "explaining_quantities": {"about": "These are for the first supercell, and the charges that came out stable, except those whose energy is only an estimate. Each functional relaxes from the last one's structure, and stops once it's predicted to gain under 8 meV more (16 in r²SCAN, after its first step), so distances may be a few hundredths of an Å off its own minimum, or still the last one's. One k-point can split bonds that should be equal, by as much as 6% for a soft centre in a narrow gap, and so a splitting of that size doesn't show a real distortion. A guest's move off its site may be false too. Orbitals are Kohn–Sham ones at the supercell's one k-point, which misses the band edges, and count from that functional's own valence-band top with no correction for the cell's charge, so they aren't transition levels. The nearest atoms needn't all be bonded.", "host_band_edges_on_r²SCAN's_structure_with_the_mean_potentials_aligned": {"r²SCAN": {"valence_band_top_eV": 0.0, "conduction_band_bottom_eV": 4.35}, "HSE06": {"valence_band_top_eV": -0.65, "conduction_band_bottom_eV": 4.43}}, "host_static_permittivity_in_r²SCAN_principal_values": [8.9, 9.5, 9.6], "r²SCAN": {"moments_and_shares": "within VASP's atomic spheres", "nearest_atoms_of_the_replaced_atom_Å": {"N": [1.63, 1.68, 1.71, 1.71]}, "by_charge": {"+3": {"nearest_atoms_Å": {"N": [1.95, 1.95, 1.96, 2.04]}, "guest_off_its_site_Å": 0.29, "largest_move_of_a_host_atom_Å": 0.34, "the_cell's_moment_μB": 0, "highest_filled_orbital": {"eV": -0.29, "percent_on_the_guest": 0}, "lowest_empty_orbital": {"eV": 0.21, "percent_on_the_guest": 46}}, "+2": {"nearest_atoms_Å": {"N": [2.01, 2.01, 2.02, 2.07]}, "guest_off_its_site_Å": 0.31, "largest_move_of_a_host_atom_Å": 0.43, "the_cell's_moment_μB": 1, "moment_on_the_guest_μB": 0.41, "highest_filled_orbital": {"eV": -0.02, "percent_on_the_guest": 41}, "lowest_empty_orbital": {"eV": 0.52, "percent_on_the_guest": 49}}, "+1": {"nearest_atoms_Å": {"N": [2.06, 2.09, 2.09, 2.1]}, "guest_off_its_site_Å": 0.27, "largest_move_of_a_host_atom_Å": 0.47, "the_cell's_moment_μB": 2, "moment_on_the_guest_μB": 0.86, "highest_filled_orbital": {"eV": 0.33, "percent_on_the_guest": 45}, "lowest_empty_orbital": {"eV": 1.22, "percent_on_the_guest": 57}}, "0": {"is_settled": false, "nearest_atoms_Å": {"N": [2.1, 2.13, 2.14, 2.22, 2.55]}, "guest_off_its_site_Å": 0.35, "largest_move_of_a_host_atom_Å": 0.59, "the_cell's_moment_μB": 1, "moment_on_the_guest_μB": 0.47, "highest_filled_orbital": {"eV": 1.05, "percent_on_the_guest": 59}, "lowest_empty_orbital": {"eV": 1.79, "percent_on_the_guest": 61}}, "-1": {"is_settled": false, "nearest_atoms_Å": {"N": [2.11, 2.15, 2.15, 2.49, 2.57]}, "guest_off_its_site_Å": 0.4, "largest_move_of_a_host_atom_Å": 0.63, "the_cell's_moment_μB": 0, "highest_filled_orbital": {"eV": 1.53, "percent_on_the_guest": 58}, "lowest_empty_orbital": {"eV": 2.52, "percent_on_the_guest": 62}}, "-2": {"nearest_atoms_Å": {"N": [2.16, 2.18, 2.21, 2.63], "Al": [2.67]}, "guest_off_its_site_Å": 0.46, "largest_move_of_a_host_atom_Å": 0.71, "the_cell's_moment_μB": 1, "moment_on_the_guest_μB": 0.58, "highest_filled_orbital": {"eV": 1.84, "percent_on_the_guest": 59}, "lowest_empty_orbital": {"eV": 3.0, "percent_on_the_guest": 70}}, "-3": {"nearest_atoms_Å": {"N": [2.16, 2.18, 2.61, 2.66], "Al": [2.51, 2.59, 2.61]}, "guest_off_its_site_Å": 0.62, "largest_move_of_a_host_atom_Å": 0.99, "the_cell's_moment_μB": 0, "highest_filled_orbital": {"eV": 2.22, "percent_on_the_guest": 66}, "lowest_empty_orbital": {"eV": 5.21, "percent_on_the_guest": 3}}}}, "HSE06": {"moments_and_shares": "Hirshfeld's and Voronoi's, in our DFT code", "nearest_atoms_of_the_replaced_atom_Å": {"N": [1.63, 1.68, 1.71, 1.71]}, "by_charge": {"+2": {"nearest_atoms_Å": {"N": [1.97, 1.99, 1.99, 2.04]}, "guest_off_its_site_Å": 0.32, "largest_move_of_a_host_atom_Å": 0.42, "the_cell's_moment_μB": 1, "moment_on_the_guest_μB": 0.42, "highest_filled_orbital": {"eV": -0.08, "percent_on_the_guest": 26}, "lowest_empty_orbital": {"eV": 1.42, "percent_on_the_guest": 36}}, "+1": {"nearest_atoms_Å": {"N": [2.04, 2.07, 2.07, 2.08]}, "guest_off_its_site_Å": 0.28, "largest_move_of_a_host_atom_Å": 0.45, "the_cell's_moment_μB": 2, "moment_on_the_guest_μB": 0.91, "highest_filled_orbital": {"eV": 0.29, "percent_on_the_guest": 30}, "lowest_empty_orbital": {"eV": 2.11, "percent_on_the_guest": 42}}, "0": {"nearest_atoms_Å": {"N": [2.08, 2.12, 2.13, 2.2, 2.52]}, "guest_off_its_site_Å": 0.36, "largest_move_of_a_host_atom_Å": 0.58, "the_cell's_moment_μB": 1, "moment_on_the_guest_μB": 0.5, "highest_filled_orbital": {"eV": 0.95, "percent_on_the_guest": 40}, "lowest_empty_orbital": {"eV": 2.69, "percent_on_the_guest": 46}}, "-1": {"nearest_atoms_Å": {"N": [2.09, 2.14, 2.15, 2.48, 2.55]}, "guest_off_its_site_Å": 0.39, "largest_move_of_a_host_atom_Å": 0.63, "the_cell's_moment_μB": 0, "highest_filled_orbital": {"eV": 1.46, "percent_on_the_guest": 39}, "lowest_empty_orbital": {"eV": 3.6, "percent_on_the_guest": 47}}, "-2": {"nearest_atoms_Å": {"N": [2.17, 2.18, 2.18, 2.59]}, "guest_off_its_site_Å": 0.4, "largest_move_of_a_host_atom_Å": 0.68, "the_cell's_moment_μB": 1, "moment_on_the_guest_μB": 0.62, "highest_filled_orbital": {"eV": 1.88, "percent_on_the_guest": 42}, "lowest_empty_orbital": {"eV": 4.09, "percent_on_the_guest": 54}}, "-3": {"nearest_atoms_Å": {"N": [2.15, 2.17, 2.59, 2.64], "Al": [2.56, 2.61, 2.66]}, "guest_off_its_site_Å": 0.57, "largest_move_of_a_host_atom_Å": 0.96, "the_cell's_moment_μB": 0, "highest_filled_orbital": {"eV": 2.31, "percent_on_the_guest": 48}, "lowest_empty_orbital": {"eV": 5.89, "percent_on_the_guest": 1}}}}, "DD-RSH-CAM": {"moments_and_shares": "Hirshfeld's and Voronoi's, in our DFT code", "nearest_atoms_of_the_replaced_atom_Å": {"N": [1.63, 1.68, 1.71, 1.71]}, "by_charge": {"+3": {"nearest_atoms_Å": {"N": [1.91, 1.92, 1.92, 2.02]}, "guest_off_its_site_Å": 0.28, "largest_move_of_a_host_atom_Å": 0.3, "the_cell's_moment_μB": 0, "highest_filled_orbital": {"eV": -0.33, "percent_on_the_guest": 0}, "lowest_empty_orbital": {"eV": 1.94, "percent_on_the_guest": 34}}, "+2": {"nearest_atoms_Å": {"N": [1.97, 1.99, 2.0, 2.03]}, "guest_off_its_site_Å": 0.3, "largest_move_of_a_host_atom_Å": 0.41, "the_cell's_moment_μB": 1, "moment_on_the_guest_μB": 0.42, "highest_filled_orbital": {"eV": -0.18, "percent_on_the_guest": 22}, "lowest_empty_orbital": {"eV": 2.35, "percent_on_the_guest": 36}}, "+1": {"nearest_atoms_Å": {"N": [2.03, 2.07, 2.07, 2.08]}, "guest_off_its_site_Å": 0.26, "largest_move_of_a_host_atom_Å": 0.45, "the_cell's_moment_μB": 2, "moment_on_the_guest_μB": 0.93, "highest_filled_orbital": {"eV": 0.18, "percent_on_the_guest": 26}, "lowest_empty_orbital": {"eV": 3.12, "percent_on_the_guest": 42}}, "0": {"nearest_atoms_Å": {"N": [2.07, 2.13, 2.13, 2.2, 2.54]}, "guest_off_its_site_Å": 0.34, "largest_move_of_a_host_atom_Å": 0.57, "the_cell's_moment_μB": 1, "moment_on_the_guest_μB": 0.53, "highest_filled_orbital": {"eV": 0.9, "percent_on_the_guest": 36}, "lowest_empty_orbital": {"eV": 3.74, "percent_on_the_guest": 46}}, "-1": {"nearest_atoms_Å": {"N": [2.08, 2.15, 2.15, 2.5, 2.57]}, "guest_off_its_site_Å": 0.38, "largest_move_of_a_host_atom_Å": 0.64, "the_cell's_moment_μB": 0, "highest_filled_orbital": {"eV": 1.45, "percent_on_the_guest": 35}, "lowest_empty_orbital": {"eV": 4.62, "percent_on_the_guest": 47}}, "-2": {"nearest_atoms_Å": {"N": [2.19, 2.19, 2.2, 2.6]}, "guest_off_its_site_Å": 0.38, "largest_move_of_a_host_atom_Å": 0.68, "the_cell's_moment_μB": 1, "moment_on_the_guest_μB": 0.68, "highest_filled_orbital": {"eV": 1.78, "percent_on_the_guest": 39}, "lowest_empty_orbital": {"eV": 5.33, "percent_on_the_guest": 55}}, "-3": {"nearest_atoms_Å": {"N": [2.15, 2.16, 2.65, 2.69], "Al": [2.55, 2.57, 2.66]}, "guest_off_its_site_Å": 0.58, "largest_move_of_a_host_atom_Å": 0.92, "the_cell's_moment_μB": 0, "highest_filled_orbital": {"eV": 2.3, "percent_on_the_guest": 45}, "lowest_empty_orbital": {"eV": 6.81, "percent_on_the_guest": 1}}}}}, "structure": {"host": {"relaxed_in": "r²SCAN", "relaxed_by": "our DFT code", "cell": {"a": 9.766, "b": 6.092, "c": 7.183, "beta": 132.7}, "sites": [["Al", "2a", 0, 0, 0], ["Al", "2a", 0.0951, 0, 0.6771], ["Al", "2a", 0.5158, 0, 0.004], ["Al", "4b", 0.2637, 0.2519, 0.5113], ["Al", "4b", 0.3422, 0.2447, 0.1726], ["B", "2a", 0.5887, 0, 0.6741], ["N", "2a", 0.3234, 0, 0.0039], ["N", "2a", 0.4203, 0, 0.671], ["N", "2a", 0.7938, 0, 0.9766], ["N", "2a", 0.9055, 0, 0.6749], ["N", "4b", 0.0727, 0.2707, 0.5221], ["N", "4b", 0.1504, 0.2458, 0.1743]], "starting_structure": "an ordered model of a disordered alloy, made by putting other elements into a structure from the Materials Project or the Crystallography Open Database and relaxing it with the learned potential PET-OMat"}, "defect_in_r²SCAN": {"supercell_vectors_Å": [[9.766, 0.0, 0.005], [4.883, -9.137, 0.003], [-0.018, 0.0, -10.558]], "the_16_nearest_atoms_from_the_guest_by_charge_Å": {"+3": [["N", 0.32, -0.01, 1.93], ["N", 0.42, 1.67, -0.93], ["N", 0.42, -1.67, -0.92], ["N", -2.04, -0.01, 0.02], ["N", 2.6, 0.0, 0.04], ["Al", 2.25, -0.01, 1.87], ["Al", 2.36, 1.61, -0.89], ["Al", 2.36, -1.62, -0.89], ["Al", -0.29, 1.54, -2.76], ["Al", -0.29, -1.55, -2.75], ["Al", -0.28, 3.18, 0.07], ["Al", -0.28, -3.19, 0.08], ["Al", -0.29, 1.65, 2.78], ["Al", -2.68, -0.01, 1.84], ["Al", -0.29, -1.66, 2.78], ["Al", -2.74, 1.58, -0.87]], "+2": [["N", 0.31, 0.04, 1.98], ["N", 0.4, 1.77, -0.88], ["N", 0.41, -1.75, -0.92], ["N", -2.07, 0.01, 0.04], ["N", 2.58, 0.01, 0.06], ["Al", 2.22, 0.03, 1.9], ["Al", 2.31, -1.61, -0.85], ["Al", 2.31, 1.64, -0.84], ["Al", -0.29, -1.54, -2.69], ["Al", -0.29, 1.58, -2.68], ["Al", -0.28, -3.17, 0.1], ["Al", -0.28, 3.21, 0.12], ["Al", -0.29, -1.61, 2.79], ["Al", -2.67, 0.02, 1.86], ["Al", -2.75, -1.56, -0.82], ["Al", -0.29, 1.66, 2.8]], "+1": [["N", -2.06, 0.0, 0.03], ["N", 0.43, -1.79, -0.98], ["N", 0.43, 1.79, -0.98], ["N", 0.34, 0.0, 2.07], ["N", 2.6, 0.0, 0.04], ["Al", 2.21, 0.0, 1.89], ["Al", 2.31, -1.62, -0.88], ["Al", 2.31, 1.62, -0.88], ["Al", -0.25, 1.56, -2.71], ["Al", -0.26, -1.56, -2.71], ["Al", -0.24, -3.17, 0.07], ["Al", -0.24, 3.17, 0.07], ["Al", -2.64, 0.0, 1.83], ["Al", -0.25, -1.62, 2.78], ["Al", -0.25, 1.62, 2.78], ["Al", -2.71, 1.57, -0.84]], "0, not settled": [["N", -2.1, 0.02, 0.12], ["N", 0.4, -1.89, -0.9], ["N", 0.4, 1.92, -0.86], ["N", 0.3, 0.05, 2.2], ["N", 2.55, 0.02, 0.14], ["Al", 2.24, -1.61, -0.77], ["Al", 2.24, 1.66, -0.76], ["Al", 2.14, 0.04, 1.99], ["Al", -0.29, -1.54, -2.57], ["Al", -0.29, 1.59, -2.56], ["Al", -0.29, -3.16, 0.18], ["Al", -2.74, -1.53, -0.72], ["Al", -0.29, 3.22, 0.19], ["Al", -2.74, 1.59, -0.72], ["Al", -2.65, 0.03, 1.91], ["Al", -0.28, -1.57, 2.87]], "-1, not settled": [["N", -2.1, 0.0, 0.2], ["N", 0.43, -1.95, -0.79], ["N", 0.43, 1.95, -0.79], ["N", 0.34, 0.0, 2.47], ["N", 2.56, 0.0, 0.24], ["Al", 2.24, -1.63, -0.66], ["Al", 2.24, 1.63, -0.66], ["Al", -0.27, 1.53, -2.43], ["Al", -0.27, -1.53, -2.44], ["Al", 2.1, 0.0, 2.1], ["Al", -2.73, -1.55, -0.61], ["Al", -2.73, 1.55, -0.61], ["Al", -0.27, -3.18, 0.3], ["Al", -0.27, 3.19, 0.3], ["Al", -2.61, 0.0, 2.01], ["N", 0.38, 0.0, -3.3]], "-2": [["N", 0.66, 1.95, -0.66], ["N", 0.62, -2.0, -0.62], ["N", -2.17, -0.07, 0.4], ["N", 0.52, -0.06, 2.57], ["Al", -0.11, 1.44, -2.24], ["Al", -0.11, -1.56, -2.24], ["Al", 2.44, 1.52, -0.46], ["N", 2.91, -0.06, 0.44], ["Al", 2.41, -1.63, -0.46], ["Al", -2.58, 1.49, -0.44], ["Al", -2.58, -1.62, -0.44], ["Al", -0.1, 3.11, 0.46], ["Al", 2.3, -0.06, 2.23], ["N", 0.55, -0.06, -3.16], ["Al", -0.1, -3.22, 0.45], ["Al", -2.49, -0.06, 2.19]], "-3": [["N", 1.0, 1.68, -0.89], ["N", -2.07, -0.58, 0.36], ["Al", 0.04, 1.0, -2.3], ["Al", -2.32, 1.02, -0.51], ["N", 0.71, -0.52, 2.45], ["Al", 0.06, 2.59, 0.36], ["N", 0.82, -2.43, -0.72], ["Al", 2.66, 1.05, -0.55], ["Al", 0.08, -2.02, -2.31], ["N", -1.86, 1.02, -2.34], ["N", -1.79, 2.59, 0.35], ["Al", 0.08, 1.06, 3.01], ["Al", -2.34, -0.52, 2.13], ["N", 3.15, -0.51, 0.36], ["Al", -2.41, -2.1, -0.52], ["Al", 2.48, -0.51, 2.12]]}}}, "notes": {"on all the methods": ["Charges from +3 to −3 were calculated, in a supercell of 96 atoms whose images lie 9.8 Å apart. There, at one mean-value k-point, away from Γ, VASP relaxed 87 defect structures with PBEsol, and then, with r²SCAN, the best at each charge that the defect held. A relaxation stops, often at its first step in the second functional, once it is predicted to gain under 4 meV more in the first or 8 meV in the second (16 after its first step), and that gain is counted. One that runs out of steps may have up to 50 meV left. The size correction (after Kumagai and Oba) uses a static permittivity of 8.9 to 9.6 by axis. Of the structures in PBEsol, 44 began from random distortions, at charges of +3, +2, +1, 0, −1, −2 and −3. Where PBEsol left other forms near the best there, the lowest few were relaxed in r²SCAN too. Last, seven in PBEsol began from the best structure of a nearby charge. That stage found no clearly lower state that is counted.", "Only the nearest neighbours are listed, so longer bonds may be left out.", "Every value leaves out spin–orbit coupling, which in r²SCAN hardly changes the host's gap. It is strong in the 5d shell of Pt, so any level or spin that involves that shell is less sure.", "The host was relaxed with its symmetry kept. On a coarser k-mesh that both codes took, VASP's gap with the supercell's PAW files differs from our DFT code's in HSE06 by −0.005 eV (−0.1%), and in DD-RSH-CAM by −0.019 eV (−0.3%).", "DD-RSH-CAM's share of exact exchange comes from the electronic permittivity in r²SCAN, and wasn't made self-consistent. Fitted to the screening in the random-phase approximation on r²SCAN's bands, its inverse range is 1.45 Å⁻¹.", "The search can still miss a lower structure. In 91 settled defects of a random sample, twelve further random starting structures at each charge that they held lowered the least energy at some Fermi level by over 0.1 eV in 11, in r²SCAN's first supercell. The median of those falls was 0.4 eV (17% of the gap), and the largest 1.9 eV. Counting unstable charges too, 27 of 424 states fell by over 0.1 eV. This record's values include no such further random structures.", "To scale any error here, 0.1 eV is 2% of this crystal's gap in HSE06. The tests and other runs of ours that the methods' notes cite mostly used earlier builds of the programs."], "on r²SCAN": ["Aligned by the mean electrostatic potential, HSE06's valence-band top lies 0.65 eV below r²SCAN's, and its conduction-band bottom 0.08 eV above r²SCAN's, whose gap is 4.35 eV with the supercell's settings. Unless it is said below, a deep level stays put while those edges move, so its depth changes by that edge's shift.", "With r²SCAN, VASP also relaxed the states that are stable or nearly so in a larger supercell, of 240 atoms whose images lie 14.4 Å apart, and corrected them likewise. That changed their energies by −0.38 eV at +3, −0.20 eV at +2, −0.13 eV at +1, −0.12 eV at 0, −0.15 eV at −1, −0.25 eV at −2 and −0.40 eV at −3. The results include those changes, while the structures and the relaxation that follows a capture are the first cell's. Any other charge takes the change of the nearest one that was repeated. Counting from the valence-band top, the first cell alone gave (+2/+1) at 0.54 eV; (+1/0) at 1.59 eV; (0/−1) at 2.50 eV; (−1/−2) at 3.30 eV; (−2/−3) at 4.15 eV. A still larger cell might move (+3/+2), (−2/−3) and the formation energy by up to as much again, either way.", "At a charge of +1, with two unpaired electrons and 54% of the atoms' spin on one Pt, it has 4 N at 2.06 to 2.10 Å, where B had 4 N at 1.63 to 1.71 Å, and lies 0.3 Å off the site. At a charge of 0, with one unpaired electron and 58% of the atoms' spin on one Pt, it has 5 N at 2.10 to 2.55 Å, where B had 4 N at 1.63 to 1.71 Å, and lies 0.4 Å off the site. At a charge of +2, with one unpaired electron and 49% of the atoms' spin on one Pt, it has 4 N at 2.01 to 2.07 Å, where B had 4 N at 1.63 to 1.71 Å, and lies 0.3 Å off the site. At a charge of +3, it has 4 N at 1.95 to 2.04 Å, where B had 4 N at 1.63 to 1.71 Å, and lies 0.3 Å off the site. At a charge of −1, it has 4 N at 2.11 to 2.49 Å, where B had 4 N at 1.63 to 1.71 Å, and lies 0.4 Å off the site.", "These energies put the crystal 135 meV per atom above its competing phases of other formulas, so it is taken as level with them, which narrows the chemical potentials' range or fixes them.", "At a charge of 0 the defect can capture an electron from the conduction-band bottom, which frees 2.61 eV. The atoms then move, by 1.8 amu^½ Å in mass-weighted distance, and give 0.65 eV to phonons, so the emission peaks at 1.96 eV. Of that relaxation, 0.24 eV is the correction for the cell's size, mostly for the ions' polarisation beyond it. The motion and its forces are only those within the cell. By the forces that set off that motion, the phonons' mean energy is 77 meV, and so the Huang–Rhys factor is 8.4. That makes the band 0.53 eV wide at half its height in the cold, and 0.55 eV at 300 K. The two states' parabolas cross 1.5 eV up, which is the classical barrier to capture without light. Any error in HSE06's gap passes into these energies. Stiff modes rule the phonons' mean energy, so the Huang–Rhys factor is a lower bound. This isn't the light of a transition within Pt's own d or f shells, which wasn't calculated. The electron is taken from its band's edge, though by this method it first traps itself in this crystal, by perhaps 0.32 eV, which would lower the zero-phonon line by as much. In our tests of an earlier version of this method in GaN, emission peaks were 0.15 to 0.9 eV too low, or 4 to 26% of its gap.", "Where Pt has a partly filled d or f shell, its levels are less sure, since r²SCAN misplaces such a shell. The spin isn't settled, since in the first supercell, with three unpaired electrons the charge of 0 lies only about 0.08 eV higher than with one; and with two unpaired electrons the charge of −1 lies only about 0.09 eV higher than with none. That near the valence-band top, and at so high a charge, (+3/+2) may not lie in the gap at all, given the error of the correction for the cell's size.", "N₂ is taken as no richer than at 1000 K and 1 bar, and all else is at 0 K. With the Fermi level less than 0.85 eV below the conduction-band bottom its energy is below zero, so it would form until it had pushed the Fermi level back. No growth is in equilibrium with so unstable a crystal. ", "The supercell's shape and volume were held, and the strain around this Pt reaches its images, so the formation energies may be too high or too low.", "The size correction reaches 2.5 eV in the first supercell, so the energy at a charge of +3 is less sure. The level (+3/+2) lies inside r²SCAN's own valence band, and would leave the gap if it moved with that edge to HSE06's. The level (+2/+1) lies inside r²SCAN's own valence band, and would leave the gap if it moved with that edge to HSE06's. Its structure at a charge of −2 and −3 isn't described here, and may differ by bonds that are broken or made. HSE06 often makes so wide a gap too narrow, by a few tenths of an eV or, in the widest, by over 2 eV, so levels may lie further from one edge or both than is given, and one just inside the true gap may be missed. The edges' error also passes into the formation energies of charged states, and of those with a shallow or localised carrier.", "The chemical potentials rest on energies at 0 K in r²SCAN, by our DFT code, of the elements, the host and any competing phases, each relaxed within its symmetry and searched for lower magnetic states in small cells. Those phases were picked from lists of known and predicted crystals by earlier calculations and learned potentials' estimates, so one may have been missed. Unmeasured cells that seem to be only the host with a little of the guest weren't counted."], "on HSE06": ["Our DFT code then relaxed the perfect cell and nine of the defect's structures in HSE06, on the same lattice. The perfect cell's atoms moved by up to 0.01 Å, which gained 0.01 eV, and the defect's structures were given the same moves beforehand. The valence-band top and the gap of 5.04 eV are HSE06's by our DFT code for the crystal's own cell, whose atoms were relaxed likewise, but on a k-mesh and with its symmetry kept. That narrowed the gap by 0.04 eV.", "At each structure's end our DFT code searched for a lower electronic state, with the net spin free. The atoms were held in that search, so it can miss a state that is lower only once they have moved. For the states that count it found none more than 0.03 eV lower.", "With r²SCAN, VASP also relaxed the states that are stable or nearly so in a larger supercell, of 240 atoms whose images lie 14.4 Å apart, and corrected them likewise. That changed their energies by −0.38 eV at +3, −0.20 eV at +2, −0.13 eV at +1, −0.12 eV at 0, −0.15 eV at −1, −0.25 eV at −2 and −0.40 eV at −3. HSE06 wasn't run in that cell, and its energies at those charges are given the same changes. A still larger cell might move a level by up to as much again, either way. Any other charge takes the change of the nearest one that was repeated.", "As the Fermi level rises through the gap, the defect's charge goes from +2 to +1, then 0, then −1, then −2, then −3. (+2/+1) lies 0.33 eV above the valence-band top and 4.72 eV below the conduction-band bottom. (+1/0) lies 1.33 eV above the valence-band top and 3.71 eV below the conduction-band bottom. (0/−1) lies 2.22 eV above the valence-band top and 2.83 eV below the conduction-band bottom. (−1/−2) lies 3.09 eV above the valence-band top and 1.95 eV below the conduction-band bottom. (−2/−3) lies 3.92 eV above the valence-band top and 1.13 eV below the conduction-band bottom.", "Counting from the valence-band top, the study from r²SCAN's energies, in HSE06's gap of 5.08 eV on r²SCAN's structure, has (+3/+2) at 0.04 eV; (+2/+1) at 0.60 eV; (+1/0) at 1.60 eV; (0/−1) at 2.47 eV; (−1/−2) at 3.21 eV; (−2/−3) at 4.00 eV.", "At a charge of +1, with two unpaired electrons and 45% of the atoms' spin on one Pt, it has 4 N at 2.04 to 2.08 Å, where B had 4 N at 1.63 to 1.71 Å, and lies 0.3 Å off the site. At a charge of +2, with one unpaired electron and 42% of the atoms' spin on one Pt, it has 4 N at 1.97 to 2.04 Å, where B had 4 N at 1.63 to 1.71 Å, and lies 0.3 Å off the site. At a charge of 0, with one unpaired electron and 70% of the atoms' spin on one Pt and one N, it has 5 N at 2.08 to 2.52 Å, where B had 4 N at 1.63 to 1.71 Å, and lies 0.4 Å off the site. At a charge of −1, it has 4 N at 2.09 to 2.48 Å, where B had 4 N at 1.63 to 1.71 Å, and lies 0.4 Å off the site. At a charge of −2, with one unpaired electron and 61% of the atoms' spin on one Pt, it has 4 N at 2.17 to 2.59 Å, where B had 4 N at 1.63 to 1.71 Å, and lies 0.4 Å off the site.", "The defect's own relaxation in HSE06 gained 0.06 eV at +3, 0.03 eV at +2, 0.02 eV at +1, 0.02 eV at 0, 0.01 eV at −1, 0.02 eV at −2 and 0.03 eV at −3.", "At a charge of 0 the defect can capture an electron from the conduction-band bottom, which frees 2.83 eV. The atoms then move, by 1.7 amu^½ Å in mass-weighted distance, and give 0.69 eV to phonons, so the emission peaks at 2.14 eV. Of that relaxation, 0.24 eV is the correction for the cell's size, mostly for the ions' polarisation beyond it. The motion and its forces are only those within the cell. By the forces that set off that motion, the phonons' mean energy is 79 meV, and so the Huang–Rhys factor is 8.6. That makes the band 0.55 eV wide at half its height in the cold, and 0.58 eV at 300 K. The two states' parabolas cross 1.7 eV up, which is the classical barrier to capture without light. Any error in HSE06's gap passes into these energies. Stiff modes rule the phonons' mean energy, so the Huang–Rhys factor is a lower bound. This isn't the light of a transition within Pt's own d or f shells, which wasn't calculated. This hybrid's light, as it's calculated here, wasn't checked against measurement.", "Where Pt has a partly filled d or f shell, its levels are less sure, since its starting structures and spins come from semilocal functionals, and a hybrid too can misplace such a shell.", "HSE06 often makes so wide a gap too narrow, by a few tenths of an eV or, in the widest, by over 2 eV, so levels may lie further from one edge or both than is given, and one just inside the true gap may be missed."], "on DD-RSH-CAM": ["Our DFT code then relaxed the perfect cell and nine of the defect's structures in DD-RSH-CAM, on the same lattice. The perfect cell's atoms hardly moved. The valence-band top and the gap of 5.89 eV are DD-RSH-CAM's by our DFT code for the crystal's own cell, whose atoms were relaxed likewise, but on a k-mesh and with its symmetry kept. That hardly changed the gap. DD-RSH-CAM's share of exact exchange falls from 100% at short range to 23% at long range, which is the inverse of the crystal's electronic permittivity, and is half way between at 0.3 Å.", "At each structure's end our DFT code searched for a lower electronic state, with the net spin free. The atoms were held in that search, so it can miss a state that is lower only once they have moved. For the states that count it found none more than 0.03 eV lower.", "With r²SCAN, VASP also relaxed the states that are stable or nearly so in a larger supercell, of 240 atoms whose images lie 14.4 Å apart, and corrected them likewise. That changed their energies by −0.38 eV at +3, −0.20 eV at +2, −0.13 eV at +1, −0.12 eV at 0, −0.15 eV at −1, −0.25 eV at −2 and −0.40 eV at −3. DD-RSH-CAM wasn't run in that cell, and its energies at those charges are given the same changes. A still larger cell might move a level by up to as much again, either way. Any other charge takes the change of the nearest one that was repeated.", "As the Fermi level rises through the gap, the defect's charge goes from +3 to +2, then +1, then 0, then −1, then −2, then −3. (+3/+2) lies 0.10 eV above the valence-band top and 5.80 eV below the conduction-band bottom. (+2/+1) lies 0.72 eV above the valence-band top and 5.18 eV below the conduction-band bottom. (+1/0) lies 1.81 eV above the valence-band top and 4.09 eV below the conduction-band bottom. (0/−1) lies 2.73 eV above the valence-band top and 3.17 eV below the conduction-band bottom. (−1/−2) lies 3.53 eV above the valence-band top and 2.36 eV below the conduction-band bottom. (−2/−3) lies 4.55 eV above the valence-band top and 1.34 eV below the conduction-band bottom.", "Counting from the valence-band top, the study from r²SCAN's energies, in HSE06's gap of 5.1 eV, has (+3/+2) at 0.04 eV; (+2/+1) at 0.60 eV; (+1/0) at 1.60 eV; (0/−1) at 2.47 eV; (−1/−2) at 3.21 eV; (−2/−3) at 4.00 eV. That puts (+3/+2) 5.04 eV, (+2/+1) 4.48 eV, (+1/0) 3.49 eV, (0/−1) 2.61 eV, (−1/−2) 1.87 eV and (−2/−3) 1.09 eV below HSE06's conduction-band bottom.", "At a charge of +1, with two unpaired electrons and 46% of the atoms' spin on one Pt, it has 4 N at 2.03 to 2.08 Å, where B had 4 N at 1.63 to 1.71 Å, and lies 0.3 Å off the site. At a charge of +2, with one unpaired electron and 60% of the atoms' spin on one Pt and one N, it has 4 N at 1.97 to 2.03 Å, where B had 4 N at 1.63 to 1.71 Å, and lies 0.3 Å off the site. At a charge of 0, with one unpaired electron and 74% of the atoms' spin on one Pt and one N, it has 4 N at 2.07 to 2.20 Å, where B had 4 N at 1.63 to 1.71 Å, and lies 0.3 Å off the site. At a charge of +3, it has 4 N at 1.91 to 2.02 Å, where B had 4 N at 1.63 to 1.71 Å, and lies 0.3 Å off the site. At a charge of −1, it has 4 N at 2.08 to 2.50 Å, where B had 4 N at 1.63 to 1.71 Å, and lies 0.4 Å off the site.", "The defect's own relaxation in DD-RSH-CAM gained 0.09 eV at +3, 0.04 eV at +2, 0.02 eV at +1, 0.02 eV at 0, 0.02 eV at −1, 0.04 eV at −2 and 0.05 eV at −3.", "At a charge of 0 the defect can capture an electron from the conduction-band bottom, which frees 3.17 eV. The atoms then move, by 1.8 amu^½ Å in mass-weighted distance, and give 0.72 eV to phonons, so the emission peaks at 2.45 eV. Of that relaxation, 0.25 eV is the correction for the cell's size, mostly for the ions' polarisation beyond it. The motion and its forces are only those within the cell. By the forces that set off that motion, the phonons' mean energy is 80 meV, and so the Huang–Rhys factor is 9.0. That makes the band 0.56 eV wide at half its height in the cold, and 0.59 eV at 300 K. The two states' parabolas cross 2.1 eV up, which is the classical barrier to capture without light. Any error in DD-RSH-CAM's gap passes into these energies. Stiff modes rule the phonons' mean energy, so the Huang–Rhys factor is a lower bound. This isn't the light of a transition within Pt's own d or f shells, which wasn't calculated. This hybrid's light, as it's calculated here, wasn't checked against measurement.", "Where Pt has a partly filled d or f shell, its levels are less sure, since its starting structures and spins come from semilocal functionals, and a hybrid too can misplace such a shell. That near the valence-band top, and at so high a charge, (+3/+2) may not lie in the gap at all, given the error of the correction for the cell's size."]}, "run_times": ["HSE06 single point, with a search for lower states, in our DFT code, 2 runs (96 atoms): 156 to 332 s each on 8 vCPUs (AMD EPYC, Intel Xeon).", "HSE06 relaxation, with a search for lower states, in our DFT code, 10 runs (96 atoms): 151 to 1,146 s each on 8 vCPUs (AMD EPYC, Intel Xeon).", "HSE06 band edges of the host in our DFT code (16 atoms): 18 s on 16 vCPUs (AMD EPYC).", "HSE06 relaxation of the host's own cell in our DFT code (16 atoms): 50 s on 8 vCPUs (AMD EPYC).", "HSE06 band edges of the host in our DFT code (16 atoms): 128 s on 8 vCPUs (Intel Xeon).", "DD-RSH-CAM single point, with a search for lower states, in our DFT code, 2 runs (96 atoms): 197 to 243 s each on 8 vCPUs (AMD EPYC, Intel Xeon).", "DD-RSH-CAM relaxation, with a search for lower states, in our DFT code, 10 runs (96 atoms): 151 to 4,402 s each on 8 vCPUs (AMD EPYC, Intel Xeon).", "DD-RSH-CAM band edges of the host in our DFT code (16 atoms): 27 s on 16 vCPUs (AMD EPYC).", "DD-RSH-CAM relaxation of the host's own cell in our DFT code (16 atoms): 93 s on 8 vCPUs (AMD EPYC).", "DD-RSH-CAM band edges of the host in our DFT code (16 atoms): 83 s on 8 vCPUs (AMD EPYC).", "HSE06 single point of a reference in our DFT code, 2 runs (1 to 12 atoms): 16 to 19 s each on 8 vCPUs (AMD EPYC).", "r²SCAN single point, with a search for lower states, in our DFT code, 8 runs (96 atoms): 27 to 267 s each on 8 vCPUs (AMD EPYC, Intel Xeon).", "r²SCAN single point of a reference in our DFT code, 2 runs (1 to 12 atoms): 3 to 13 s each on 8 vCPUs (AMD EPYC, Intel Xeon).", "G₀W₀ of the host in our DFT code (16 atoms): 15 s on 16 vCPUs (AMD EPYC).", "G₀W₀ of a doped supercell in our DFT code, 3 runs (96 atoms): 52 to 76 s each on 16 vCPUs (AMD EPYC)."]}